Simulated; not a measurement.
{"formula": "As2Se3", "space_group": "Pnma", "property": "large polarons", "method": {"name": "r²SCAN+rVV10, by Fröhlich's model and Feynman's solution of it, from the band masses, the Born charges and the vibrations at Γ, with the response to a field in r²SCAN", "program": "dft", "known_error": "In our tests on six simple semiconductors and halides, the electrons' coupling lay within 20% of the value that follows from measurements in five (listed by Devreese, arXiv:cond-mat/0004497) and was half of it in CuCl (whose measured phonon we took from memory), and holes, edges of d or f bands and compounds of Pb, Bi or Po weren't tested."}, "notes": ["Those differ slightly, which adds to the error of any difference between the runs, and can by itself fail a check.", "Spin–orbit coupling is left out. Where an edge is made of the levels of As or Se, other than s levels, it can change that carrier's mass severalfold, and the other values change with the mass.", "Masses are in electron masses, at the polar phonons' energy from each band edge, and α is the Fröhlich coupling. The model leaves out short-range forces, which can trap a carrier whatever its α.", "Here k is in the reciprocal vectors of the cell that is given."], "caution": "Some of these results are doubtful; see the notes after them.", "values": {"electron_frohlich_coupling": 1.16, "electron_polaron_binding_meV": 18, "electron_polaron_mass_m_e": 0.43, "hole_frohlich_coupling": null, "hole_polaron_binding_meV": null, "hole_polaron_mass_m_e": null, "mean_longitudinal_polar_phonon_meV": 16}, "structure": {"cell": {"a": 11.735, "b": 3.711, "c": 11.447}, "sites": [["As", "4c", 0.0521, 0.25, 0.1738], ["As", "4c", 0.3696, 0.25, 0.9599], ["Se", "4c", 0.0564, 0.25, 0.6239], ["Se", "4c", 0.2081, 0.25, 0.313], ["Se", "4c", 0.3675, 0.25, 0.5557]], "relaxed_in": "r²SCAN+rVV10", "starting_structure": "a calculated one from the Open Quantum Materials Database"}, "ground_state": {"method": "r²SCAN+rVV10", "program": "dft", "energy_above_hull_meV_per_atom": 34, "magnetic_order": "none"}, "notes_on_the_results": {"notes": ["ε∞ is 14.34 and ε₀ is 89.3, and 1/ε∞ − 1/ε₀, as a mean over directions, is 0.0526. The longitudinal polar modes that screen most lie between 6 and 27 meV. One mean stands for them only roughly.", "Electrons, at the zone-boundary point k = (0.5, 0, 0.5): the conductivity mass is 0.29, and α uses ⟨√m⟩² = 0.52, over 2 bands. Summed over the polar modes, α is 1.16, and with a mean phonon of 15 meV the length √(ħ/2mω) is 22.1 Å. The polaron is bound by 17.5 meV, and its mass is 0.43. With the band's anisotropy, the coupling adds to the polaron's mass, to first order, as α = 2.11 would in a round band. By direction and band, the masses run from about 0.12 to 7.3 or more, so one mass stands for them only roughly. The band is no ellipsoid, and by a rough estimate its warping could change the polaron's mass by a tenth to a fifth.", "Holes, at a point near k = (0, 0.13, 0.03): the conductivity mass is 0.90, and α uses ⟨√m⟩² = 0.88. Summed over the polar modes, α is 1.51, and with a mean phonon of 15 meV the length √(ħ/2mω) is 17.0 Å. The polaron is bound by 23.2 meV, and its mass is 1.4. With the band's anisotropy, the coupling adds to the polaron's mass, to first order, as α = 2.30 would in a round band. By direction and band, the masses run from about 0.25 to 6.1 or more, so one mass stands for them only roughly. The conductivity mass and the polaron's mass are unsure, since they depend on how the band is interpolated and averaged between the calculated directions. None of these numbers for the holes counts as a value, since in r²SCAN+rVV10 another valley at a point near k = (0, 0, 0.26), or a flat stretch of the band, lies within 0.05 eV of their edge, and the model leaves that out.", "Each band within 0.12 eV of an edge is calculated out to 0.4 Å⁻¹ from it, and interpolated smoothly between the calculated directions. The conductivity mass is from the carriers' mean squared speed in those bands, by Boltzmann's weights. Their kT is set to two fifths of the phonons' energy, so that a parabolic band's current would be carried at that energy.", "For the coupling and the range of masses, a band is taken as a parabola in each direction, which understates α and the polaron's mass where it flattens further out. Where it doesn't reach the phonons' energy, the parabola is fitted where it comes nearest to that, and is rough. In the coupling, a split-off band counts by its Boltzmann factor at 300 K, or is left out if it's over 0.04 eV away and flat in some direction. A polaron's mass is the conductivity mass times the factor that Feynman's whole solution gives for the ellipsoid that best fits its band.", "The lowest vibration at Γ, at 11 cm⁻¹, is too near zero to tell whether the crystal would distort.", "With so narrow a calculated gap, ε∞ and a light band's mass can be far off, and the polarons' values with them.", "The remaining notes are on the crystal's structure and ground state.", "The crystal lies 34 meV per atom above another structure of this formula, a measured one (COD 9011471) in space group P2_1/c, whose strongest bonds, judged by their lengths, form layers.", "At its size, the gap in r²SCAN+rVV10 is typically 20 to 40% too narrow, by our tests, and can be under half the real one."]}, "run_times": {"this_property": ["r²SCAN+rVV10 finite-difference Γ-point phonons with their ground state, 2 runs (20 atoms): 2.5 min (48 k-points) and 19 min (180 k-points) on 16 vCPUs.", "r²SCAN DFPT permittivity and Born charges with their ground state (20 atoms, 48 k-points, 400-point k-mesh for the field's response in a reduced basis): 22 min on 16 vCPUs (AMD EPYC).", "r²SCAN DFPT permittivity and Born charges with their ground state (20 atoms, 180 k-points, further k-points of its own for the field's response): 6.8 min on 16 vCPUs (AMD EPYC).", "r²SCAN+rVV10 single point with band energies, 4 runs (20 atoms, 48 k-points): from 7 s (bands at 7 k-points) to 41 s (bands at 56 k-points) on 16 vCPUs, summing to 96 s.", "r²SCAN+rVV10 single point with band energies (20 atoms, 48 k-points, bands at 1 k-point): 30 s on 4 vCPUs (Intel Xeon).", "r²SCAN+rVV10 single point with band energies (20 atoms, 48 k-points, bands at 169 k-points): 30 s on 16 vCPUs (Intel Xeon).", "Together these used 14 vCPU-hours."]}}